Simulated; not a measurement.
{"material": "amorphous SiO₂/largely crystalline HfO₂ with an oxide layer of 75% Ti and 25% Te", "family": "dipole layers between amorphous silica and largely crystalline hafnia", "design": {"dopant": "Ti", "codopant": "Te", "share": 25}, "added_cations_1e14_per_cm2": {"Te": 1.81, "Ti": 5.44}, "method": "Learned potentials made this structure. NEP89 quenched the two films, and PET-MAD relaxed them, and then, with every mass set to 25 u, melted the middle of the stack at 5000 K, held it at 3200 K for 4.5 ps, cooled it to 1400 K in 9 ps and then to 100 K, and relaxed it. r²SCAN at 500 eV (PAW, Γ point, dipole correction) then relaxed it for up to 12 steps, towards 0.12 eV/Å. Atoms tagged 0 stayed where the potentials put them, and those tagged 2 moved as one body. The undoped stacks' and crystalline oxides' values were calculated beforehand in the DFT code, with the same PAW files. A threshold shift is the vacuum step of a blank, which is the same stack with a layer of HfO₂, less this stack's.", "check_against_measurements": "This method missed its check: for six elements, differences between mean shifts were 0.32 V off, where 0.25 was allowed and predicting no change gives 0.44. That supports a large change's direction, and not its size. The other quantities are unchecked. No measured shift was compared for Te. Measured with Ti alone, in other stacks: about +0.25 V for 1 nm of its oxide (Maeng et al., Applied Physics Letters 96, 082905, 2010).", "limits": "There is no silicon channel, gate metal or fixed charge, and the layer was put at the interface by hand. The potentials have no explicit long-range electrostatics. PET-MAD's energies favour large dipoles more than r²SCAN's do, so it probably exaggerates differences between layers. The slab's free faces can set its gap. The melt's height is fixed by an assumed volume for each oxide, which the added thickness mostly repeats.", "note": "This is one small glass. Its step scatters from glass to glass by 0.6 to 1.2 V, depending on the layer, so only the mean of many is a prediction. A state's shares are as the DFT code divides it among the atoms, and another division would give other shares.", "zero_of_the_shifts": "The blank only adds HfO₂ to HfO₂, which should shift nothing, yet its vacuum step lies 0.26 ± 0.05 V from that of the stack with no layer, for an unknown cause. So the zero of these shifts is unsure by about that much, and those from the blank were mostly more negative than the measured ones.", "threshold_shift_of_all_cells_V": {"mean": -0.373, "standard_error": 0.063, "cells": 126, "mean_from_the_stack_with_no_layer": -0.104}, "r2SCAN": {"vacuum_step_hafnia_less_silica_eV": -1.978, "slab_gap_eV": 3.158, "highest_filled_state_shares": {"O": 0.77, "Si": 0.02, "Hf": 0.0, "Te": 0.18, "Ti": 0.03}, "lowest_empty_state_shares": {"O": 0.19, "Si": 0.01, "Hf": 0.01, "Te": 0.03, "Ti": 0.76}, "threshold_shift_V": 0.385, "largest_force_left_eV_per_angstrom": 0.073, "dopants": {"Te": {"effective_coordination_number": 3.44, "oxygen_bond_angstrom": 1.903, "share_of_its_oxygens_on_Si": 0.29, "share_of_its_oxygens_on_Hf": 0.14}, "Ti": {"effective_coordination_number": 4.34, "oxygen_bond_angstrom": 1.861, "share_of_its_oxygens_on_Si": 0.43, "share_of_its_oxygens_on_Hf": 0.35}}, "Si_O_Si_bridges": 41, "oxygens_on_one_Si": 14, "O_O_bonds": 0}, "structure_from_the_learned_potentials": {"cell_angstrom": [10.5, 10.5, 29.0], "elements": "O O O Si O Si O Si O O O Si Si O Si O Si O O Si O O O Si Si O O O Si Si O Si O Si O Si O Si O Si O O Si O Si O O O O Si O O O O O O O O O O Si O Si O Si O O O O O Si O O O O O Hf O Hf Hf Hf Hf O O O O Hf O O Hf O O Hf O O Hf O O Hf O O O Hf O O O O Hf O Hf Hf O O O Hf O Hf O Hf O Hf O O Hf O O O O O O O O O O Hf Hf O Hf O Hf O O Hf O Te O O Ti O O O O O O Ti O O O Te O Ti O O O Ti O Ti Ti", "tags": "000101100101110000010110110111000110101010011011010010101100001101010001111121112211212122222212221121112121221222111212111222212112112122122112111111111111111111111111", "positions_angstrom": [[5.747, 2.725, 7.523], [1.735, 3.892, 5.555], [0.318, 4.396, 7.701], [6.379, 2.922, 9.017], [6.294, 5.914, 7.383], [4.74, 3.679, 11.599], [1.601, 4.333, 10.314], [0.259, 4.372, 6.074], [9.318, 0.576, 5.293], [2.12, 3.365, 16.304], [5.131, 6.697, 5.288], [9.665, 8.878, 11.122], [0.455, 4.833, 9.263], [0.966, 5.781, 17.655], [8.843, 1.992, 5.953], [10.344, 5.91, 5.67], [7.461, 5.685, 8.485], [9.013, 8.357, 5.933], [1.593, 8.544, 7.657], [6.87, 8.066, 10.392], [6.5, 4.325, 5.332], [5.608, 8.832, 9.69], [9.927, 1.357, 9.866], [5.953, 2.95, 5.934], [1.414, 7.975, 9.177], [6.519, 7.794, 11.95], [3.918, 0.04, 8.52], [8.634, 2.678, 11.772], [2.577, 6.783, 13.681], [4.189, 8.914, 8.897], [9.634, 3.344, 5.463], [9.035, 6.769, 6.135], [1.346, 0.962, 8.325], [1.798, 4.194, 11.929], [5.69, 3.17, 12.834], [6.416, 5.857, 5.754], [0.376, 8.862, 10.032], [2.049, 9.017, 6.174], [8.351, 3.824, 13.987], [10.226, 0.905, 8.356], [7.119, 6.576, 9.768], [4.352, 7.884, 7.626], [3.193, 3.701, 6.283], [0.816, 6.448, 9.202], [10.33, 5.882, 16.446], [0.735, 9.336, 5.317], [2.936, 8.271, 9.754], [5.811, 5.538, 14.184], [9.304, 1.963, 7.522], [9.472, 2.989, 13.107], [8.743, 6.346, 7.708], [9.842, 10.011, 7.629], [2.092, 5.596, 12.671], [4.4, 3.028, 5.37], [8.247, 8.899, 10.301], [3.531, 5.275, 6.764], [5.198, 3.132, 10.119], [3.192, 3.312, 11.994], [7.236, 1.981, 5.618], [2.794, 10.474, 6.282], [9.833, 9.723, 6.029], [7.792, 6.409, 5.18], [8.907, 2.578, 10.199], [6.543, 1.894, 15.094], [3.943, 6.858, 6.39], [9.664, 4.043, 9.903], [7.516, 4.09, 8.802], [9.76, 7.557, 12.086], [2.828, 7.73, 5.576], [3.059, 2.506, 7.405], [2.815, 0.906, 7.634], [7.48, 1.915, 9.635], [4.415, 10.219, 19.097], [4.105, 5.332, 17.776], [7.34, 7.673, 18.233], [2.086, 0.168, 20.273], [0.462, 5.545, 23.39], [1.504, 7.961, 13.714], [9.053, 3.9, 18.352], [0.588, 1.502, 19.686], [2.212, 8.209, 22.285], [7.46, 5.546, 23.39], [5.247, 10.252, 16.569], [3.948, 7.459, 13.063], [7.462, 6.798, 21.806], [7.919, 9.289, 16.503], [9.211, 8.209, 22.288], [5.735, 2.373, 20.048], [7.459, 4.074, 22.002], [5.708, 2.958, 22.292], [0.46, 9.324, 22.002], [9.209, 4.398, 23.817], [7.462, 0.293, 23.396], [7.459, 1.547, 21.814], [2.14, 0.827, 17.953], [0.461, 0.292, 23.396], [5.715, 9.646, 23.818], [2.211, 4.396, 23.82], [2.235, 4.069, 18.21], [2.24, 2.811, 20.131], [7.463, 9.326, 21.999], [5.672, 7.832, 20.097], [7.403, 6.407, 19.742], [9.709, 1.608, 13.929], [5.706, 1.59, 23.769], [9.396, 5.447, 19.658], [2.209, 6.838, 23.758], [0.526, 6.761, 19.573], [5.71, 6.841, 23.76], [3.959, 5.545, 23.388], [5.726, 3.862, 18.293], [3.957, 4.072, 22.0], [9.209, 9.644, 23.82], [9.212, 1.588, 23.769], [2.428, 9.379, 18.752], [9.165, 7.951, 20.087], [5.683, 8.94, 18.073], [2.208, 1.586, 23.771], [9.009, 9.034, 18.289], [5.708, 4.4, 23.814], [3.797, 1.466, 19.722], [5.582, 5.229, 19.893], [9.545, 0.359, 19.034], [2.208, 2.955, 22.295], [0.46, 6.797, 21.805], [3.961, 6.798, 21.805], [2.213, 9.643, 23.816], [7.364, 5.085, 18.196], [9.213, 6.839, 23.762], [7.154, 10.067, 19.005], [2.271, 7.934, 20.209], [0.46, 1.545, 21.813], [2.217, 5.479, 19.755], [3.815, 7.967, 18.143], [9.209, 2.957, 22.294], [3.986, 6.55, 19.656], [3.958, 1.546, 21.813], [5.713, 8.209, 22.286], [7.47, 2.564, 18.132], [3.963, 0.293, 23.396], [3.965, 9.325, 22.002], [9.203, 2.62, 20.194], [7.61, 1.335, 19.699], [0.461, 4.072, 22.003], [0.441, 0.173, 13.617], [3.193, 6.153, 15.092], [3.954, 2.777, 18.172], [6.568, 3.665, 14.384], [9.48, 4.522, 16.549], [5.764, 7.325, 16.293], [8.3, 7.213, 14.504], [3.791, 1.296, 14.947], [4.937, 5.293, 11.496], [1.094, 0.752, 15.469], [2.404, 1.622, 16.217], [0.268, 6.151, 14.941], [9.396, 7.143, 16.998], [0.447, 3.056, 18.375], [5.433, 0.408, 14.836], [0.583, 8.559, 18.396], [4.752, 5.818, 15.953], [9.965, 9.335, 14.534], [0.47, 3.552, 12.671], [9.792, 10.197, 12.032], [10.099, 7.587, 13.888], [5.724, 4.157, 16.174], [5.424, 6.559, 12.675], [7.702, 7.563, 16.115]]}, "structure_after_r2SCAN": {"cell_angstrom": [10.5, 10.5, 29.0], "elements": "O O O Si O Si O Si O O O Si Si O Si O Si O O Si O O O Si Si O O O Si Si O Si O Si O Si O Si O Si O O Si O Si O O O O Si O O O O O O O O O O Si O Si O Si O O O O O Si O O O O O Hf O Hf Hf Hf Hf O O O O Hf O O Hf O O Hf O O Hf O O Hf O O O Hf O O O O Hf O Hf Hf O O O Hf O Hf O Hf O Hf O O Hf O O O O O O O O O O Hf Hf O Hf O Hf O O Hf O Te O O Ti O O O O O O Ti O O O Te O Ti O O O Ti O Ti Ti", "tags": "000101100101110000010110110111000110101010011011010010101100001101010001111121112211212122222212221121112121221222111212111222212112112122122112111111111111111111111111", "positions_angstrom": [[5.747, 2.725, 7.523], [1.735, 3.892, 5.555], [0.318, 4.396, 7.701], [6.398, 2.904, 9.008], [6.294, 5.914, 7.383], [4.774, 3.61, 11.588], [1.633, 4.301, 10.276], [0.259, 4.372, 6.074], [9.318, 0.576, 5.293], [2.265, 3.223, 16.216], [5.131, 6.697, 5.288], [9.664, 8.869, 11.08], [0.471, 4.831, 9.258], [1.102, 5.619, 17.556], [8.843, 1.992, 5.953], [10.344, 5.91, 5.67], [7.461, 5.685, 8.485], [9.013, 8.357, 5.933], [1.593, 8.544, 7.657], [6.873, 8.058, 10.374], [6.5, 4.325, 5.332], [5.61, 8.832, 9.687], [9.95, 1.357, 9.869], [5.953, 2.95, 5.934], [1.424, 7.977, 9.177], [6.568, 7.799, 11.943], [3.918, 0.04, 8.52], [8.658, 2.666, 11.762], [2.676, 6.71, 13.638], [4.19, 8.916, 8.891], [9.634, 3.344, 5.463], [9.035, 6.769, 6.135], [1.346, 0.962, 8.325], [1.844, 4.155, 11.886], [5.724, 3.072, 12.809], [6.416, 5.857, 5.754], [0.395, 8.89, 10.015], [2.049, 9.017, 6.174], [8.415, 3.817, 13.964], [10.226, 0.905, 8.356], [7.104, 6.559, 9.773], [4.352, 7.884, 7.626], [3.193, 3.701, 6.283], [0.824, 6.45, 9.219], [10.463, 5.72, 16.349], [0.735, 9.336, 5.317], [2.944, 8.266, 9.754], [5.893, 5.446, 14.142], [9.304, 1.963, 7.522], [9.522, 2.974, 13.08], [8.743, 6.346, 7.708], [9.842, 10.011, 7.629], [2.165, 5.561, 12.607], [4.4, 3.028, 5.37], [8.261, 8.865, 10.242], [3.531, 5.275, 6.764], [5.214, 3.066, 10.108], [3.22, 3.255, 11.963], [7.236, 1.981, 5.618], [2.794, 10.474, 6.282], [9.833, 9.723, 6.029], [7.792, 6.409, 5.18], [8.928, 2.579, 10.19], [6.707, 1.79, 15.032], [3.943, 6.858, 6.39], [9.675, 4.051, 9.904], [7.516, 4.09, 8.802], [9.836, 7.548, 12.032], [2.828, 7.73, 5.576], [3.059, 2.506, 7.405], [2.815, 0.906, 7.634], [7.508, 1.906, 9.621], [4.525, 10.044, 18.986], [4.22, 5.173, 17.705], [7.452, 7.496, 18.149], [2.204, -0.013, 20.158], [0.582, 5.321, 23.299], [1.622, 7.912, 13.687], [9.178, 3.714, 18.241], [0.704, 1.32, 19.582], [2.333, 7.985, 22.194], [7.581, 5.322, 23.299], [5.449, 10.134, 16.483], [4.049, 7.389, 13.025], [7.582, 6.574, 21.716], [8.073, 9.123, 16.432], [9.331, 7.985, 22.197], [5.856, 2.183, 19.97], [7.579, 3.85, 21.911], [5.828, 2.734, 22.201], [0.58, 9.1, 21.912], [9.33, 4.174, 23.726], [7.582, 0.069, 23.305], [7.579, 1.323, 21.724], [2.233, 0.641, 17.823], [0.581, 0.068, 23.306], [5.836, 9.422, 23.727], [2.331, 4.172, 23.729], [2.362, 3.894, 18.126], [2.359, 2.613, 20.04], [7.584, 9.103, 21.908], [5.787, 7.642, 20.009], [7.534, 6.221, 19.644], [9.768, 1.581, 13.884], [5.826, 1.366, 23.678], [9.531, 5.256, 19.547], [2.329, 6.614, 23.667], [0.657, 6.566, 19.477], [5.831, 6.617, 23.669], [4.08, 5.321, 23.297], [5.852, 3.689, 18.211], [4.078, 3.848, 21.909], [9.329, 9.42, 23.73], [9.333, 1.364, 23.678], [2.542, 9.197, 18.641], [9.279, 7.747, 20.004], [5.804, 8.783, 17.979], [2.328, 1.362, 23.68], [9.132, 8.855, 18.226], [5.828, 4.176, 23.723], [3.924, 1.281, 19.633], [5.706, 5.04, 19.806], [9.656, 0.186, 18.942], [2.329, 2.731, 22.204], [0.581, 6.573, 21.714], [4.081, 6.574, 21.714], [2.334, 9.419, 23.724], [7.494, 4.903, 18.11], [9.333, 6.615, 23.671], [7.283, 9.873, 18.945], [2.406, 7.752, 20.112], [0.581, 1.321, 21.722], [2.338, 5.295, 19.674], [3.94, 7.794, 18.04], [9.329, 2.733, 22.203], [4.108, 6.375, 19.56], [4.078, 1.322, 21.722], [5.834, 7.985, 22.195], [7.581, 2.384, 18.043], [4.083, 0.069, 23.305], [4.086, 9.101, 21.911], [9.324, 2.433, 20.098], [7.733, 1.153, 19.603], [0.581, 3.848, 21.912], [0.464, 0.153, 13.472], [3.286, 6.063, 15.039], [4.08, 2.607, 18.092], [6.637, 3.573, 14.337], [9.631, 4.349, 16.45], [5.875, 7.199, 16.228], [8.43, 7.109, 14.421], [3.972, 1.196, 14.903], [4.995, 5.222, 11.486], [1.23, 0.672, 15.279], [2.528, 1.475, 16.109], [0.386, 6.053, 14.852], [9.505, 6.952, 16.924], [0.576, 2.881, 18.281], [5.602, 0.314, 14.762], [0.698, 8.37, 18.32], [4.853, 5.705, 15.89], [10.071, 9.289, 14.426], [0.511, 3.54, 12.636], [9.696, 10.19, 11.998], [10.227, 7.534, 13.823], [5.824, 4.035, 16.099], [5.523, 6.491, 12.64], [7.828, 7.408, 16.033]]}, "run_times": ["melt and quench of 2 cells with the learned potential PET-MAD, 64 runs (168 atoms): 2,744 to 5,994 s each on 4 vCPUs (AMD EPYC, Intel Xeon).", "r²SCAN relaxation, 128 runs (168 atoms): 97 to 1,153 s each on 16 vCPUs (AMD EPYC, Intel Xeon).", "HSE06 single point, 4 runs (168 atoms): 422 to 689 s each on 16 vCPUs (AMD EPYC, Intel Xeon)."]}